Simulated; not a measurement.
{"formula": "LaZrNi8B2", "space_group": "P6/mmm", "property": "relaxed structure and formation energy", "method": {"name": "r²SCAN", "program": "dft", "known_error": "On alloys and other crystals with few anions or none in our tests, it missed measured formation enthalpies by 0.05 eV per atom and volumes by 1.5% on average. Its competing phases and elements may have used any of our builds. Put on one zero, their energies agreed within 0.13 meV per atom in nine of ten, but about one magnetic run in fifty ended in another state."}, "notes": ["A learned potential took the relaxation's first steps, and DFT finished it. No distortion of lower symmetry was looked for, except any that an order of spins or orbitals brings, so the crystal may be unstable against one.", "The hull is built from a list of measured and predicted phases of these elements, in the same method. Most of those were relaxed by a learned potential and then loosely by DFT, which in a few left the potential's cell as it was.", "In our tests the cohesive energies of 22 transition metals missed by 0.4 eV per atom on average, and a compound carries its elements' errors in proportion.", "The states at the Fermi level are averaged over about 0.1 eV.", "A label such as Ni1 counts that element's sites, in the structure's order.", "Our list of phases has no other structure of this formula, so none was compared."], "structure": {"cell": {"a": 4.925, "c": 6.956}, "sites": [["La", "1a", 0, 0, 0], ["Zr", "1b", 0, 0, 0.5], ["Ni", "2c", "1/3", "2/3", 0], ["Ni", "6i", 0.5, 0, 0.2977], ["B", "2d", "1/3", "2/3", 0.5]], "relaxed_in": "r²SCAN", "before_relaxation": {"source": "a calculated one, made by putting other elements into a structure from the Materials Project or the Crystallography Open Database and relaxing it with the learned potential PET-OMat", "space_group": "P6/mmm", "cell": {"a": 4.946, "c": 7.006}, "sites": [["La", "1a", 0, 0, 0], ["Zr", "1b", 0, 0, 0.5], ["Ni", "2c", "1/3", "2/3", 0], ["Ni", "6i", 0.5, 0, 0.2974], ["B", "2d", "1/3", "2/3", 0.5]]}}, "values": {"formation_energy_eV_per_atom": -0.417, "energy_above_hull_meV_per_atom": 11, "cohesive_energy_eV_per_atom": 5.35, "band_gap_eV": 0.0, "states_at_fermi_level_per_eV_per_atom": 0.46, "unenhanced_sommerfeld_coefficient_mJ_per_K2_per_mol_of_atoms": 1.08, "density_g_per_cm3": 8.2, "volume_Å3_per_atom": 12.17, "magnetic_order": "none", "dimensions_of_bonding": 3, "is_polar": false, "nearest_neighbours_Å": {"Ni–B": 2.0, "Ni–Ni": 2.46, "La–Ni": 2.84, "Zr–Ni": 2.84}, "neighbours": {"La": "18 Ni (6 at 2.84 and 12 at 3.22 Å) and 2 Zr at 3.48 Å", "Zr": "12 Ni at 2.84 Å, 6 B at 2.84 Å and 2 La at 3.48 Å", "Ni1": "9 Ni (6 at 2.51 and 3 at 2.84 Å) and 3 La at 2.84 Å", "Ni2": "2 B at 2.00 Å (91° apart), 6 Ni (4 at 2.46 and 2 at 2.51 Å), 2 Zr at 2.84 Å and 2 La at 3.22 Å [1 more Ni at 2.81 Å]", "B": "6 Ni at 2.00 Å and 3 Zr at 2.84 Å [BNi₆Zr₃ tricapped trigonal prism]"}, "lowest_mixture_of_other_formulas": [{"formula": "Zr3Ni20B6", "space_group": "Fm-3m", "share_of_atoms": 0.42, "formation_energy_eV_per_atom": -0.426, "structure_is_from": "the Materials Project"}, {"formula": "LaNi3B", "space_group": "Imma", "share_of_atoms": 0.399, "formation_energy_eV_per_atom": -0.433, "structure_is_from": "the Materials Project"}, {"formula": "ZrNi3", "space_group": "P6_3/mmc", "share_of_atoms": 0.159, "formation_energy_eV_per_atom": -0.441, "structure_is_from": "the Materials Project"}, {"formula": "LaNi5", "space_group": "P6/mmm", "share_of_atoms": 0.022, "formation_energy_eV_per_atom": -0.235, "structure_is_from": "the Materials Project"}], "energy_above_that_mixture_meV_per_atom": 11}, "notes_on_the_results": {"notes": ["The formation energy is relative to double hcp La, ω-Zr (lower in r²SCAN than its usual form), ferromagnetic fcc Ni and α-rhombohedral B.", "No lower state came from starting with parallel or opposed spins."]}, "run_times": {"relaxation_and_ground_state": ["The learned potential PET-OMat, first guess at the structure, which DFT may not use (12 atoms): 12 s on 4 vCPUs (AMD EPYC).", "r²SCAN single point, 10 runs (12 atoms): from 5 s (245 k-points, light settings) to 17 s (245 k-points, spin-polarised, light settings) on 4 vCPUs (AMD EPYC), summing to 1.9 min.", "r²SCAN single point, 4 runs (24 atoms, spin-polarised, light settings): from 12 s (147 k-points) to 31 s (120 k-points) on 16 vCPUs (AMD EPYC), summing to 79 s.", "r²SCAN relaxation (12 atoms, 384 k-points, 4 steps): 9 s on 16 vCPUs (AMD EPYC).", "r²SCAN single point with band energies (12 atoms, 384 k-points, bands at 146 k-points): 10 s on 16 vCPUs (AMD EPYC).", "Together these used 34 vCPU-minutes."]}}